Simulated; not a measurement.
{"kind": "a ferroelectric domain wall in a random alloy", "material": "Al₀.₈₃₃Y₀.₁₆₇N", "phase": "wurtzite (P6₃mc), whose non-polar parent has flat hexagonal layers. That phase is assumed, and needn't be the stable one, nor switch in practice", "condition": "on its own relaxed lattice", "wall": "180° wall on (11-20), the armchair inversion boundary", "method": "Plane-wave PAW DFT at 0 K, with no applied field and no zero-point energy, in the DFT code, whose builds are named with the runs below. The main method is r²SCAN+rVV10, on whose forces the structures were relaxed. The periodic cell has 240 sites and two walls, and is 24 Å long. It holds one random arrangement (number 1), with the guests spread evenly over the planes, and its lattice is the single domain's, relaxed in the host's shape. The wall's energy is the mean of four walls, from two cells in which the domains have changed places, so that the alloy's local preference for either domain cancels. One wall was then put at four places, 1.6 Å apart, which climbing elastic bands join, with the wall held flat, so that all the rows of atoms in one plane reverse together. A wall that moves row by row meets lower barriers. The learned potential PET-MAD proposed starts and steps. It relaxed 6 shaken copies of each single domain, 11 of each place of the wall and several starting paths for each band, and DFT tried the lowest. A copy of a single domain in which a row had reversed wasn't counted, though in a rich alloy one can be lower. The values in r²SCAN, PBEsol, LDA and HSE06 are single points on the main method's structures, stretched as each one's lattice of the pure host is, which tend to agree better than separate relaxations would. In a rich alloy the pure host's stretch leaves the other methods under stress. The DFT code's energies are on a shifted 2×2×1 k-mesh, at a cutoff of 540 eV (510 in HSE06). Its search for lower electronic states was on for each of those points, which were closed shells, without spin.", "numerical_checks": "One arrangement in a small cell is only a sample. Along one series of AlScN the wall's energy strayed from a smooth trend by up to about 20%. Barriers hold only for the cell that is named, since in AlN eight lone defects' effects on one changed by 100% of their mean size, on average, in a cell of twice the area.", "series": ["The 180° wall on (11-20), the armchair inversion boundary, in AlN alloyed with Y, in arrangement 1, changing the share of its Al that is replaced", "The 180° wall on (11-20), the armchair inversion boundary, in AlN with about 17% of its Al replaced, in arrangement 1, changing the guests"], "lab_check": "No measured barrier or binding energy was found, nor any directly measured wall energy, so those are unchecked. The main method met five of six marks on walls' structure and gap, which were set beforehand. At GaN's (10-10) wall one domain's Ga layers lie 7.5 pm along c from the other's N layers, against a measured 8 ± 1 (7% less), and the wall expands by 4.7 pm, against 0 ± 4, which is the miss (1.7% of the planes' spacing; Labat et al., doi:10.1021/acsnano.5b03857). That plane is lower than (11-20), as is seen. The gap there is unchanged within 0.4%, where luminescence suggests a fall of 0.55% (arXiv:1607.04036). That met its mark only barely, so small changes of a gap shouldn't be trusted. In GaN with 31% Sc, the steps between facing columns are 2% larger for the metals, and 15% smaller for N, than those imaged in a film that its authors modelled at that share (arXiv:2312.08645).", "wall_energy_mJ_per_m2": {"r²SCAN+rVV10": 247, "r²SCAN": 236, "PBEsol": 234, "LDA": 247, "HSE06": 233}, "mean_barrier_of_the_three_steps_in_both_directions_mJ_per_m2": {"r²SCAN+rVV10": 243, "r²SCAN": 243, "PBEsol": 220, "LDA": 231, "HSE06": 241}, "agreement": "The methods agree on the sign of the wall's energy, and span 6% of the largest value. The methods agree on the sign of the mean barrier to one step of the wall, and span 9% of the largest value.", "frame": "The wall lies in the xy plane, with the domain A above it and B below, and a step moves it upwards, so that B grows. From the non-polar parent, A's cations are shifted against its anions towards +x, and B's towards −x, and at a 90° wall both towards +z as well. A row is a line of atoms along x.", "steps": [{"band": 1, "cations_in_the_rows_that_reverse": {"Al": 7, "Y": 1}, "barrier_upwards_and_downwards_eV": {"r²SCAN+rVV10": [1.915, 1.709], "r²SCAN": [1.916, 1.713], "PBEsol": [1.751, 1.559], "LDA": [1.804, 1.609], "HSE06": [1.898, 1.692]}}, {"band": 2, "cations_in_the_rows_that_reverse": {"Al": 6, "Y": 2}, "barrier_upwards_and_downwards_eV": {"r²SCAN+rVV10": [1.339, 1.279], "r²SCAN": [1.328, 1.275], "PBEsol": [1.227, 1.154], "LDA": [1.28, 1.197], "HSE06": [1.323, 1.252]}}, {"band": 3, "cations_in_the_rows_that_reverse": {"Al": 7, "Y": 1}, "barrier_upwards_and_downwards_eV": {"r²SCAN+rVV10": [1.7, 2.38], "r²SCAN": [1.722, 2.393], "PBEsol": [1.533, 2.153], "LDA": [1.579, 2.228], "HSE06": [1.69, 2.364]}}], "in_r²SCAN+rVV10": {"lattice_Å": {"a": 3.226, "c": 5.073}, "shift_between_the_domains_as_a_share_of_the_pure_host's": 0.974, "wall's_area_in_the_cell_Å2": 113.4, "pure_host's_wall_energy_mJ_per_m2": 299, "bonds_and_charges": {"about": "An ion's neighbours are the counter-ions within 1.27 times the mean of its three shortest bonds.", "in_a_single_domain": {"Al": {"ions_by_number_of_neighbours": {"4": 100}, "shortest_mean_longest_bond_Å": [1.82, 1.913, 2.087], "least_and_most_Bader_charge": [2.47, 2.5]}, "N": {"least_and_most_Bader_charge": [-2.5, -2.0]}, "Y": {"ions_by_number_of_neighbours": {"4": 17, "5": 3}, "shortest_mean_longest_bond_Å": [2.109, 2.215, 2.737], "least_and_most_Bader_charge": [1.92, 2.0]}}, "within_2.9_Å_of_the_walls": {"Al": {"ions_by_number_of_neighbours": {"4": 53, "5": 1}, "shortest_mean_longest_bond_Å": [1.81, 1.909, 2.361], "least_and_most_Bader_charge": [2.48, 2.51]}, "N": {"least_and_most_Bader_charge": [-2.51, -2.01]}, "Y": {"ions_by_number_of_neighbours": {"4": 8, "5": 2}, "shortest_mean_longest_bond_Å": [2.112, 2.217, 2.704], "least_and_most_Bader_charge": [1.91, 2.0]}}}}, "gap_on_the_k-mesh,_which_misses_Γ,_in_a_single_domain_and_with_the_walls_eV": {"r²SCAN+rVV10": [4.06, 3.89], "HSE06": [4.88, 4.7]}, "structure_in_r²SCAN+rVV10": {"about": "The atoms within 2.9 Å of the plane where the domains were joined, in Å.", "cell": [[10.145, 0.0, 0.0], [0.0, 11.174, 0.0], [-0.076, 2.958, 24.225]], "atoms": ["Al -0.235 4.581 -2.489", "Al 2.182 6.456 -2.370", "N 0.281 6.433 -2.411", "N 2.680 4.566 -2.439", "Al -0.288 10.150 -2.427", "Al 2.167 0.824 -2.460", "N 0.289 0.810 -2.520", "N 2.689 10.205 -2.411", "Y 4.951 4.556 -2.439", "Al 7.466 6.458 -2.360", "N 5.608 6.573 -2.131", "N 7.963 4.612 -2.533", "Y 4.921 10.168 -2.574", "Al 7.505 0.912 -2.578", "N 5.653 1.006 -2.726", "N 7.906 10.150 -2.389", "Al -0.082 1.801 -0.921", "Al 2.106 3.672 -0.825", "N 0.221 3.675 -0.871", "N 2.513 1.793 -0.821", "Al -0.166 7.417 -0.855", "Al 2.218 9.195 -0.891", "N 0.300 9.233 -0.902", "N 2.731 7.372 -0.828", "Y 4.788 1.802 -0.919", "Al 7.651 3.666 -0.880", "N 5.770 3.655 -0.675", "N 8.128 1.882 -1.109", "Al 4.688 7.419 -0.746", "Al 7.323 9.090 -0.837", "N 5.409 9.088 -0.749", "N 8.084 7.372 -0.857", "Al 0.417 10.101 0.769", "Al 2.731 0.739 0.833", "N 0.075 0.835 0.845", "N 2.323 10.066 0.798", "Al 0.220 4.586 0.837", "Al 2.782 6.440 0.866", "N -0.017 6.462 0.815", "N 2.271 4.588 0.842", "Al 5.425 10.011 0.854", "Y 7.958 0.840 0.795", "N 4.720 0.535 0.803", "N 7.329 9.975 0.806", "Y 5.713 4.827 1.094", "Al 8.232 6.463 0.784", "N 4.634 6.676 0.926", "N 8.004 4.564 0.843", "Al 0.468 7.332 2.405", "Al 2.947 9.241 2.376", "N -0.323 9.032 2.133", "N 2.353 7.392 2.503", "Al 0.494 1.838 2.471", "Al 2.824 3.689 2.440", "N -0.069 3.651 2.502", "N 2.441 1.777 2.476", "Al 5.360 7.456 2.416", "Al 7.951 9.103 2.265", "N 4.870 9.254 2.489", "N 7.257 7.343 2.140", "Y 5.231 1.700 2.587", "Al 8.184 3.593 2.533", "N 4.657 3.760 2.642", "N 7.445 1.889 2.623"]}, "run_times": ["r²SCAN+rVV10 relaxation of the unit cell, with starts or steps proposed by the learned potential PET-MAD, and its Berry phases (4 atoms): 26 s on 8 vCPUs (AMD EPYC).", "r²SCAN+rVV10 relaxations and elastic bands of a clean wall in the DFT code, with starts or steps proposed by the learned potential PET-MAD (60 atoms): 322 s on 8 vCPUs (AMD EPYC).", "r²SCAN+rVV10 single points, with a search for lower electronic states (60 atoms): 61 s on 8 vCPUs (AMD EPYC).", "r²SCAN+rVV10 relaxations of the alloy's two single domains, in the DFT code, with starts or steps proposed by the learned potential PET-MAD (240 atoms): 317 s on 16 vCPUs (AMD EPYC).", "r²SCAN+rVV10 relaxations of the alloy with the wall at one place, in the DFT code, with starts or steps proposed by the learned potential PET-MAD, 5 runs (240 atoms): 269 to 385 s each on 16 vCPUs (AMD EPYC, Intel Xeon).", "r²SCAN+rVV10 elastic bands of one step of the wall, in the DFT code, with starts or steps proposed by the learned potential PET-MAD, 3 runs (240 atoms): 1,537 to 3,447 s each on 16 vCPUs (AMD EPYC).", "r²SCAN+rVV10 single points, with a search for lower electronic states (240 atoms): 1,158 s on 16 vCPUs (AMD EPYC).", "r²SCAN relaxation of the unit cell, with starts or steps proposed by the learned potential PET-MAD, and its Berry phases (4 atoms): 22 s on 8 vCPUs (AMD EPYC).", "r²SCAN single points, with a search for lower electronic states (240 atoms): 1,471 s on 16 vCPUs (AMD EPYC).", "PBEsol relaxation of the unit cell, with starts or steps proposed by the learned potential PET-MAD, and its Berry phases (4 atoms): 20 s on 8 vCPUs (AMD EPYC).", "PBEsol single points, with a search for lower electronic states (240 atoms): 385 s on 16 vCPUs (AMD EPYC).", "LDA relaxation of the unit cell, with starts or steps proposed by the learned potential PET-MAD, and its Berry phases (4 atoms): 17 s on 8 vCPUs (AMD EPYC).", "LDA single points, with a search for lower electronic states (240 atoms): 326 s on 16 vCPUs (AMD EPYC).", "HSE06 relaxation of the unit cell, with starts or steps proposed by the learned potential PET-MAD (4 atoms): 19 s on 8 vCPUs (AMD EPYC).", "HSE06 single points, with a search for lower electronic states (240 atoms): 154 s on one H200."]}